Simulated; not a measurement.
{"formula": "Ni3Rh3Ga2", "space_group": "Pmmm", "property": "plasma frequency and Fermi velocity", "method": {"name": "r²SCAN", "program": "The DFT code and BoltzTraP2 26.3.1", "known_error": "In our tests on 28 metals, its plasma frequencies missed the measured ones by 13% in the median and were mostly too high, most of all in the magnets Fe and FeSn, at 1.7 and 2.6 times the measured."}, "notes": ["BoltzTraP2 interpolated the bands from 3244 irreducible k-points. The sums over the Fermi surface are at 300 K, without spin–orbit coupling. The plasma frequency is Drude's, unscreened. All electrons are taken to have one mean free path λ, which isn't calculated. Correlations that make electrons heavier are left out.", "These are the figures of the magnetic order that is given, and can change much with that order.", "The remaining notes are on the crystal's structure and ground state.", "r²SCAN can give a metal moments that are too large, or that the real one lacks, and can choose the wrong order."], "caution": "The crystal's structure or ground state is in some doubt; see the notes after the results.", "values": {"plasma_frequency_eV": 2.06, "rms_fermi_velocity_1e5_m_per_s": 1.69, "resistivity_times_mean_free_path_1e-16_ohm_m2": 23.8, "lowest_plasma_frequency_eV": 1.51, "highest_plasma_frequency_eV": 2.38, "resistivity_times_mean_free_path_along_best_axis_1e-16_ohm_m2": 19.0, "resistivity_times_mean_free_path_along_worst_axis_1e-16_ohm_m2": 33.7}, "structure": {"cell": {"a": 4.106, "b": 4.153, "c": 5.896}, "sites": [["Ni", "1a", 0, 0, 0], ["Ni", "2s", 0.5, 0, 0.2413], ["Rh", "1c", 0, 0, 0.5], ["Rh", "1f", 0.5, 0.5, 0], ["Rh", "1h", 0.5, 0.5, 0.5], ["Ga", "2r", 0, 0.5, 0.2466]], "relaxed_in": "r²SCAN", "starting_structure": "a calculated one from the Alexandria database"}, "ground_state": {"method": "r²SCAN", "program": "dft", "energy_above_hull_meV_per_atom": 83, "magnetic_order": "antiferromagnetic", "kind_of_order_is_decided_in_this_method": false}, "notes_on_the_results": {"notes": ["The plasma frequency is 2.38 eV along a, 2.18 along c and 1.51 along b, with a root mean square of 2.06. On their own k-mesh, these sums have 0.71 states per eV and atom at the Fermi level.", "The resistivity times λ is 19.0 × 10⁻¹⁶ Ω m² along a, 22.8 along c and 33.7 along b, with a harmonic mean of 23.8.", "The remaining notes are on the crystal's structure and ground state.", "The magnetic order is undecided, since the lowest states are too close to rank with confidence."]}, "run_times": {"this_property": ["r²SCAN single point with band energies, 22 runs (16 atoms, 420 k-points, spin-polarised): from 40 s (bands at 84 k-points) to 3.0 min (bands at 324 k-points) on 16 vCPUs, summing to 25 min.", "BoltzTraP2, band interpolation and Boltzmann transport, 4 runs (16 atoms): from 8 s (24 bands, 84 irreducible k-points) to 16 s (26 bands, 1,176 irreducible k-points) on 4 vCPUs (AMD EPYC), summing to 40 s.", "BoltzTraP2, band interpolation and Boltzmann transport (16 atoms, 26 bands, 3,244 irreducible k-points): 41 s on 32 vCPUs (Intel Xeon).", "Together these used 7.1 vCPU-hours."]}}